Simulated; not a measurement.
{"formula": "FrAlPo2", "space_group": "C2/c", "property": "relaxed structure and formation energy", "method": {"name": "r²SCAN+rVV10", "program": "our DFT code", "known_error": "On compounds with a large volume per atom in our tests, it missed measured formation enthalpies by 0.06 eV per atom and volumes by 1.7% on average."}, "notes": ["The values with spin–orbit coupling rest on a further run, with no atom moved. All the others leave it out. In our tests on six compounds, our DFT code and VASP differed by 0.01 eV per atom on average in the coupling's effect on the formation energy.", "The hull is built from a list of measured and predicted phases of these elements, in the same method. Most of those were relaxed by a learned potential and then loosely by DFT, which in a few left the potential's cell as it was.", "The density takes Po's mass number as 209.", "Nearly all the compounds of Fr and Po from which the hull is built are copies of like elements' compounds, so a missing competing phase is likelier than usual.", "Polonium and francium have no stable isotopes, so this crystal is radioactive.", "Without spin–orbit coupling, the gap in r²SCAN+rVV10 of a compound of Pb, Bi or Po can be far wider than the real one, as it is in PbTe and Bi₂Te₃.", "With spin–orbit coupling a gap in r²SCAN+rVV10 is usually too narrow, so it needn't be nearer the real one than the gap without."], "structure": {"cell": {"a": 8.218, "b": 13.671, "c": 6.777, "beta": 114.78}, "sites": [["Fr", "4e", 0, 0.132, 0.25], ["Al", "4e", 0, 0.5015, 0.25], ["Po", "8f", 0.1915, 0.3839, 0.1004]], "relaxed_in": "r²SCAN+rVV10", "before_relaxation": {"source": "a guess, made by putting other elements into another crystal's structure, with its cell estimated from like compounds, by learned potentials and a fit to DFT's volumes", "space_group": "C2/c", "cell": {"a": 8.571, "b": 13.736, "c": 6.893, "beta": 114.03}, "sites": [["Fr", "4e", 0, 0.1336, 0.25], ["Al", "4e", 0, 0.5035, 0.25], ["Po", "8f", 0.1902, 0.3883, 0.1016]]}}, "values": {"formation_energy_eV_per_atom": -0.736, "energy_above_hull_meV_per_atom": 0, "band_gap_eV": 1.9, "gap_is_direct": false, "least_direct_gap_eV": 1.97, "density_g_per_cm3": 6.42, "volume_Å3_per_atom": 43.21, "magnetic_order": "none", "formation_energy_with_spin_orbit_eV_per_atom": -0.645, "band_gap_with_spin_orbit_eV": 1.51, "least_direct_gap_with_spin_orbit_eV": 1.51, "dimensions_of_bonding": 3, "is_polar": false, "nearest_neighbours_Å": {"Al–Po": 2.73, "Fr–Po": 4.06}, "neighbours": {"Fr": "8 Po at 4.06 to 4.14 Å", "Al": "4 Po at 2.73 Å [tetrahedron, angles 103 to 117°]", "Po": "2 Al at 2.73 Å (77° apart), 4 Fr at 4.06 to 4.14 Å and 2 Po at 4.16 and 4.27 Å"}, "shortest_distances_of_other_pairs_Å": {"Al–Al": 3.39}, "lowest_mixture_of_other_formulas": [{"formula": "Fr3AlPo3", "space_group": "P2_1/c", "share_of_atoms": 0.583, "formation_energy_eV_per_atom": -0.925, "structure_is_by_analogy": true}, {"formula": "Al2Po3", "space_group": "P2_1/c", "share_of_atoms": 0.417, "formation_energy_eV_per_atom": -0.274, "structure_is_by_analogy": true}], "energy_above_that_mixture_meV_per_atom": -83}, "notes_on_the_results": {"notes": ["DFT reaches this structure both by itself and after a learned potential has taken the relaxation's first steps. No distortion of lower symmetry was looked for, except any that an order of spins or orbitals brings, so the crystal may be unstable against one.", "The formation energy is relative to bcc Fr (a calculated form, as the solid has never been made), fcc Al and simple cubic Po.", "Another structure of this formula, one built by analogy with a form of KAlTe₂, in space group I4/mcm, lies 34 meV per atom above the crystal.", "The relaxed crystal is itself among the listed phases, one built by analogy with a form of CsAlTe₂.", "No moments survive from a start with parallel spins.", "The band gap is indirect, from a point near k = (0, 0.4, 0) to Γ. At their nearest, the two edges' k-points lie 0.18 Å⁻¹ apart. The least direct gap lies at Γ. Here k is in the reciprocal axes of the conventional cell."]}, "run_times": {"relaxation_and_ground_state": ["The learned potential PET-MAD, first guess at the structure, which DFT may not use (8 atoms): 12 s on 4 vCPUs (Intel Xeon).", "Our DFT code, r²SCAN+rVV10 single point, 3 runs (8 atoms): from 20 s (3×3×3 k-mesh) to 1.7 min (36 k-points, spin-polarised) on 4 vCPUs (Intel Xeon), summing to 3.6 min.", "Our DFT code, r²SCAN+rVV10 relaxation, 3 runs (8 atoms): from 31 s (36 k-points, 6 steps) to 5.6 min (30 k-points, 31 steps) on 16 vCPUs, summing to 7.0 min.", "Our DFT code, r²SCAN+rVV10 relaxation (8 atoms, 3×3×3 k-mesh, 6 steps): 2.4 min on 4 vCPUs (Intel Xeon).", "Our DFT code, r²SCAN+rVV10 single point with band energies (8 atoms, 36 k-points, bands at 79 k-points): 12 s on 16 vCPUs (AMD EPYC).", "Our DFT code, r²SCAN+rVV10 single point with band energies (8 atoms, 36 k-points, bands at 33 k-points): 42 s on 4 vCPUs (Intel Xeon).", "Our DFT code, r²SCAN+rVV10+SOC single point with band energies, 2 runs (8 atoms, 3×3×3 k-mesh): 34 s (bands at 12 k-points) and 5.4 min (with a search for the band edges over many further k-points) on 16 vCPUs (AMD EPYC).", "Together these used 4.0 vCPU-hours."]}}